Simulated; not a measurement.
{"formula": "AgHf(BO3)2", "space_group": "C2/c", "property": "band gap and magnetic moments under pressure", "method": {"name": "r²SCAN, from cells of slightly less and more volume with the shape and atoms relaxed, at 0 K", "program": "dft", "known_error": "In our tests of r²SCAN on nine mostly stiff crystals without moments, the gap's dE/d ln V was on average 1.0 eV from the measured one and its dE/dP 7 meV per GPa, though a soft crystal's error per GPa can be many times that, and those tests say nothing of a magnet's slopes."}, "notes": ["The slopes leave out spin–orbit coupling, which can change them.", "The remaining notes are on the crystal's structure and ground state.", "r²SCAN can choose the wrong magnetic order, or give one to a crystal that really has none."], "caution": "Some of these results are doubtful; see the notes after them.", "structure": {"cell": {"a": 7.279, "b": 9.804, "c": 6.509, "beta": 109.4}, "sites": [["Ag", "4e", 0, 0.0906, 0.25], ["Hf", "4e", 0, 0.5672, 0.25], ["B", "8f", 0.2429, 0.3395, 0.254], ["O", "8f", 0.0877, 0.3974, 0.0915], ["O", "8f", 0.1767, 0.0672, 0.5843], ["O", "8f", 0.2082, 0.2927, 0.7563]], "relaxed_in": "r²SCAN", "starting_structure": "a calculated one from the Alexandria database"}, "values": {"gap_slope_with_pressure_meV_per_GPa": -1.2, "gap_slope_with_log_volume_eV": 0.16, "least_direct_gap_slope_with_log_volume_eV": -0.16, "log_moment_slope_with_log_volume": 0.04, "hydrostatic_bulk_modulus_GPa": 134}, "ground_state": {"method": "r²SCAN", "program": "dft", "energy_above_hull_meV_per_atom": 95, "band_gap_eV": 0.56, "band_gap_with_spin_orbit_eV": 0.56, "magnetic_order": "antiferromagnetic"}, "notes_on_the_results": {"notes": ["With 2% less and more volume (steps of 0.02 in ln V), and the shape and atoms relaxed, in the same magnetic order, the pressure changes by +2.83 and −2.52 GPa, which is a bulk modulus of 134 GPa. Each 1% of volume changes a by 0.70%, b by 0.09% and c by 0.29%, and the angles too.", "The r²SCAN gap changes by −5 meV when squeezed and by +2 meV when stretched, so dE/d ln V is 0.16 eV and dE/dP is −1.2 meV per GPa. The two sides differ, so that slope is rough.", "The least direct gap changes by +1 meV when squeezed and by −5 meV when stretched, so its dE/d ln V is −0.16 eV and its dE/dP is 1.2 meV per GPa. The two sides differ, so that slope is rough.", "The integral of the spin density's size, which is 0.09 μB per atom, changes by −0.18% when squeezed and by −0.04% when stretched, so d ln m/d ln V is 0.04.", "Its elastic constants didn't settle whether the structure is mechanically stable, and these results are for it with its symmetry kept.", "A slope of under 1 eV in the volume is within the method's error, so even its sign is unsure.", "The remaining notes are on the crystal's structure and ground state.", "Without a U, the gap in r²SCAN of a compound with moments on an open d shell can be several times too narrow."]}, "run_times": {"this_property": ["r²SCAN relaxation in a fixed cell, 7 runs (40 atoms, 90 k-points, spin-polarised): from 72 s (2 steps) to 3.0 min (6 steps) on 16 vCPUs (Intel Xeon), summing to 14 min.", "r²SCAN single point with band energies, 3 runs (40 atoms, 90 k-points, spin-polarised): from 35 s to 68 s (both of those: bands at 39 k-points) on 16 vCPUs, summing to 2.8 min.", "Together these used 4.5 vCPU-hours."]}}